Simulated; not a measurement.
{"formula": "Mn2ZrTe4", "space_group": "C2/m", "property": "band gap", "method": {"name": "HSE06, without phonons or spin–orbit coupling", "program": "dft", "known_error": "In our tests on eight chalcogenides of divalent manganese, HSE06 missed the measured gap by 0.3 eV on average, and was about 1 eV too narrow in the one oxide."}, "notes": ["Spin–orbit coupling, which is left out, may narrow or close this gap.", "In our tests on 257 tellurides, it took 0.2 eV off the gap in the median, and up to 0.6.", "HSE06 can hold up moments and open a false gap in a compound that is really a metal, as many with one d electron or a mixed valence are.", "HSE06 with spin–orbit coupling isn't set up here for magnets.", "The remaining notes are on the crystal's structure and ground state.", "r²SCAN+rVV10 can give a metal moments that are too large, or that the real one lacks, and can choose the wrong order."], "caution": "The crystal's structure or ground state is in some doubt; see the notes after the results.", "structure": {"cell": {"a": 14.676, "b": 4.04, "c": 7.184, "beta": 117.53}, "sites": [["Mn", "4i", 0.2588, 0, 0.3019], ["Zr", "2a", 0, 0, 0], ["Te", "4i", 0.1142, 0, 0.4503], ["Te", "4i", 0.3641, 0, 0.0306]], "relaxed_in": "r²SCAN+rVV10", "starting_structure": "a calculated one from the Alexandria database"}, "values": {"band_gap_eV": 0.1, "gap_type": "direct", "valence_top_at": "Γ", "conduction_bottom_at": "Γ", "least_direct_gap_eV": 0.1, "band_gap_with_spin_orbit_eV": null}, "ground_state": {"method": "r²SCAN+rVV10", "program": "dft", "energy_above_hull_meV_per_atom": 48, "band_gap_eV": 0.0, "band_gap_with_spin_orbit_eV": 0.0, "magnetic_order": "antiferromagnetic"}, "notes_on_the_results": {"notes": ["The remaining notes are on the crystal's structure and ground state.", "The ground state's bands, in r²SCAN+rVV10, touch or overlap only slightly, and that functional can close a real gap."]}, "run_times": {"this_property": ["HSE06 single point with band energies, 5 runs (7 atoms, 80 k-points, spin-polarised): from 52 s to 90 s (both of those: bands at 7 k-points) on 16 vCPUs (AMD EPYC), summing to 5.5 min.", "PBEsol+U single point, 2 runs (7 atoms, 16 k-points, spin-polarised): 7 to 11 s each on 4 vCPUs (AMD EPYC).", "PBEsol+U search for the lowest filling of the orbitals (7 atoms, 16 k-points, spin-polarised, light settings): 11 s on 4 vCPUs (AMD EPYC).", "Together these used 90 vCPU-minutes."]}}